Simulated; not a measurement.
{"formula": "KCa4(BO3)3", "space_group": "Ama2", "property": "Seebeck coefficient against doping and temperature", "of": {"carriers": "holes"}, "method": {"name": "Boltzmann equation at a constant relaxation time, on r²SCAN's bands with spin–orbit coupling", "program": "The DFT code and BoltzTraP2 26.3.1", "known_error": "In our only tests with gaps over 1 eV in r²SCAN, on three oxides and TiCoSb, whose gaps reach 2.2 eV, it fell short of all 14 measured coefficients, typically by a third. Our checks add no k-points between the lines that a note describes, so a value can occasionally be off by several times what they show, above all where many bands cross near an edge, as in a supercell."}, "notes": ["Each mass is that of one parabolic band with as many holes and the same conductivity or Seebeck coefficient.", "The values without an axis are for grains of all orientations side by side.", "While one sign of carrier conducts, the coefficient depends on how the relaxation time changes with energy, and not on its length. The second set of values has scattering in proportion to the density of states, which in doped crystals missed measurements by more, nearly always falling short, and sometimes had the wrong sign.", "The highest power factor is sought among the dopings of 10¹⁷ to 10²¹ per cm³ that give the coefficient the carriers' own sign, and leave the Fermi level within 0.5 eV of the gap.", "Doping only moves the Fermi level in the static crystal's bands, which is crude at 10²¹ per cm³. Phonon drag and polarons are left out, and whether the crystal can be so doped or so heated isn't calculated.", "The remaining notes are on the crystal's structure and ground state.", "The gap in r²SCAN is typically 20 to 30% too narrow, by our tests."], "caution": "Some of these results are doubtful; see the notes after them.", "values": {"net_doping_per_cm3": [1e+18, 1e+19, 1e+20, 1e+21], "seebeck_coefficient_microvolt_per_K": {"300 K": [683, 485, 289, 106], "600 K": [744, 546, 348, 148], "900 K": [768, 570, 371, 169]}, "seebeck_coefficient_with_scattering_by_density_of_states_microvolt_per_K": {"300 K": [622, 424, 228, 56], "600 K": [703, 504, 306, 111], "900 K": [738, 540, 341, 141]}, "seebeck_coefficient_by_axis_microvolt_per_K": {"a": {"300 K": [694, 495, 299, 114], "600 K": [747, 548, 350, 148], "900 K": [766, 567, 368, 164]}, "b": {"300 K": [660, 462, 266, 112], "600 K": [780, 582, 385, 202], "900 K": [813, 614, 416, 219]}, "c": {"300 K": [671, 473, 276, 88], "600 K": [731, 532, 334, 133], "900 K": [759, 560, 361, 160]}}, "conductivity_over_relaxation_time_1e18_per_ohm_m_s": {"300 K": [0.0055, 0.055, 0.54, 4.1], "600 K": [0.0031, 0.031, 0.3, 2.5], "900 K": [0.002, 0.02, 0.2, 1.7]}, "conductivity_over_relaxation_time_by_axis_1e18_per_ohm_m_s": {"a": {"300 K": [0.0096, 0.096, 0.94, 7.7], "600 K": [0.0056, 0.056, 0.55, 4.7], "900 K": [0.0037, 0.037, 0.36, 3.1]}, "b": {"300 K": [0.0013, 0.013, 0.12, 0.72], "600 K": [0.00075, 0.0075, 0.074, 0.65], "900 K": [0.0006, 0.006, 0.059, 0.55]}, "c": {"300 K": [0.0057, 0.057, 0.55, 3.8], "600 K": [0.0028, 0.028, 0.27, 2.2], "900 K": [0.0017, 0.017, 0.17, 1.4]}}, "fermi_level_below_the_valence_band_top_eV": {"300 K": [-0.15, -0.09, -0.03, 0.05], "600 K": [-0.36, -0.24, -0.12, 0.01], "900 K": [-0.59, -0.41, -0.23, -0.04]}, "conductivity_mass_in_electron_masses": {"300 K": [5.1, 5.1, 5.3, 6.9], "600 K": [9.2, 9.2, 9.4, 11], "900 K": [14, 14, 14, 17]}, "seebeck_mass_in_electron_masses": {"300 K": [4.4, 4.3, 4.3, 3.9], "600 K": [3.5, 3.5, 3.5, 3.0], "900 K": [2.8, 2.8, 2.8, 2.4]}, "highest_power_factor_over_relaxation_time_1e10_W_per_m_K2_s": {"300 K": 6.0, "600 K": 6.0, "900 K": 5.0}, "doping_at_that_power_factor_per_cm3": {"300 K": 4e+20, "600 K": 6e+20, "900 K": 7e+20}, "seebeck_coefficient_at_that_power_factor_microvolt_per_K": {"300 K": 180, "600 K": 199, "900 K": 200}, "gap_of_these_bands_eV": 5.42}, "structure": {"cell": {"a": 10.602, "b": 11.477, "c": 6.508}, "sites": [["K", "4b", 0.25, 0.0812, 0.0005], ["Ca", "4a", 0, 0, 0.469], ["Ca", "4b", 0.25, 0.3468, 0.2413], ["Ca", "8c", 0.0288, 0.2866, 0.6102], ["B", "4a", 0, 0, 0.8963], ["B", "4b", 0.25, 0.1211, 0.4438], ["B", "4b", 0.25, 0.3267, 0.8184], ["O", "4a", 0, 0, 0.1063], ["O", "4b", 0.25, 0.0342, 0.586], ["O", "4b", 0.25, 0.3523, 0.6134], ["O", "8c", 0.0264, 0.3983, 0.2909], ["O", "8c", 0.1376, 0.1657, 0.3636], ["O", "8c", 0.1379, 0.3087, 0.924]], "relaxed_in": "r²SCAN", "starting_structure": "a measured one from the Crystallography Open Database"}, "ground_state": {"method": "r²SCAN", "program": "dft", "energy_above_hull_meV_per_atom": 0, "magnetic_order": "none"}, "notes_on_the_results": {"notes": ["The holes are so heavy that they may hop rather than move in bands, which the calculation assumes.", "The bands have a gap of 5.42 eV, against a gap of 5.42 eV without spin–orbit coupling.", "Within 0.3 eV of their top, the valence bands have maxima at the zone-boundary point k = (0, 1, 0) (one valley) and at the zone-boundary point k = (0.5, 0, 0) (one valley, in one spin–orbit branch, 0.12 eV lower). Here k is in the reciprocal axes of the conventional cell. Valleys with a barrier of under 15 meV between them count as one. Where the coupling parts the spins, a valley that is named for a point may lie beside it. Where two bands cross, the interpolation can make the crossing look like a valley.", "The sums count the calculated bands' states within 1.2 eV of the band edges, with BoltzTraP2's limit on the Fermi function's argument (fd._FD_XMAX) set to 60. For the second set, our script finds the mean squared velocity at each energy in bins of 0.005 meV, on up to eight randomly shifted k-meshes.", "BoltzTraP2 interpolated the bands from 195 k-points that symmetry leaves distinct, and misses further points near the edges by about 1 meV. The crystal's lattice planes lie up to 10.6 Å apart, so each k-point near a band edge was put on a line of 12 across the zone, at right angles to those planes. As a check, the sums were repeated with lines of half as many, and with a Fourier series that is smoother from one line to the next, each time with other random shifts. That changes the given tables of Seebeck coefficients and conductivities by 3% or less, with a coefficient's size taken as at least 86 μV/K and at most 500."]}, "run_times": {"this_property": ["r²SCAN+SOC single point with band energies, 3 runs (34 atoms, 24 k-points): from 38 s (bands at 9 k-points) to 3.3 min (bands at 66 k-points) on 16 vCPUs (Intel Xeon), summing to 5.6 min.", "r²SCAN+SOC single point with band energies (34 atoms, 24 k-points, bands at 132 k-points): 10 min on 16 vCPUs (Intel Xeon).", "BoltzTraP2, band interpolation and Boltzmann transport, 3 runs (34 atoms, 38 bands): from 68 s (195 irreducible k-points) to 75 s (112 irreducible k-points) on 4 vCPUs (Intel Xeon), summing to 3.6 min.", "BoltzTraP2, band interpolation and search for valleys (34 atoms, 38 bands, 69 irreducible k-points): 2 s on 4 vCPUs (AMD EPYC).", "Together these used 4.5 vCPU-hours."]}}